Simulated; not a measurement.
{"formula": "CaZrO3", "space_group": "R3c", "property": "vacancy", "of": {"defect": "Ca vacancy", "charge": 0}, "method": {"name": "r²SCAN supercell, relaxed in a fixed cell", "program": "dft", "known_error": "In 25 pure metals the vacancy's energy was 0.3 eV from the measured one on average and up to 1.1 eV off, and five vacancies other than O's in compounds with a gap were 0.2 to 1.1 eV too low; no alloy or metallic compound was checked, and of magnetic compounds only two oxides, whose O vacancies were 0.3 and 0.9 eV too high."}, "notes": ["It is in a supercell of 80 atoms that repeats every 11.3 Å.", "In the compound the chemical potential of Ca is at most its element's, and wherever it is lower, the vacancy costs less by as much.", "Only the neutral defect was calculated, though in a crystal with a gap a charged one may cost less.", "The remaining notes are on the crystal's structure and ground state.", "The gap in r²SCAN is typically 20 to 30% too narrow, by our tests."], "caution": "Some of these results are doubtful; see the notes after them.", "values": {"formation_energy_with_its_atom_put_in_its_element_eV": 10.08, "element_as": "fcc Ca (space group Fm-3m)", "change_of_net_moment_muB": 0.0}, "structure": {"cell": {"a": 5.653, "c": 14.361}, "sites": [["Ca", "6a", 0, 0, 0], ["Zr", "6a", 0, 0, 0.2253], ["O", "18b", 0.075, 0.3481, 0.2942]], "relaxed_in": "r²SCAN", "starting_structure": "a calculated one from the Open Quantum Materials Database"}, "ground_state": {"method": "r²SCAN", "program": "dft", "energy_above_hull_meV_per_atom": 12, "magnetic_order": "none"}, "notes_on_the_results": {"notes": ["With no atom moved, it would take 11.30 eV in a run without spin, and perhaps far less with spin.", "Relaxing moves the nearest atoms: 6 O by between 0.41 Å inwards and 0.37 Å outwards. That counts only the distance from the site, and the whole move is up to 1.23 Å. The distances that shorten by 0.4 Å or more, to under 3.6 Å, are 1 Ca–O from 3.46 to 2.43 Å, 1 O–O from 3.36 to 1.50 Å, 1 Ca–O from 3.43 to 2.96 Å, 1 O–Zr from 4.27 to 3.26 Å, 1 O–Zr from 4.07 to 3.39 Å, 1 O–Zr from 4.42 to 3.50 Å and 1 more, which may include new bonds.", "The crystal's gap in r²SCAN is 4.98 eV, and the vacancy leaves 2.0 electrons in it, about 0.5 eV above the valence band, and 2.0 empty states in it, about 3.9 eV above the valence band. Further filled levels lie up to about 0.1 eV above the valence band.", "A learned potential (PET-OMat) gave DFT its first guess, and found no other low minimum by pushing the atoms around this vacancy. Four further starting structures for DFT had a new bond between two of the vacancy's anions. One of those gave the lowest form. Also relaxed: the same site from its first guess, 0.05 eV higher (its largest move is O's 0.26 Å); the same site from a starting structure with bonded anions, 0.13 eV higher (its largest move is O's 2.21 Å and its shortest new contact is O–O at 1.49 Å); the same site from a starting structure with bonded anions, 0.39 eV higher (its largest move is O's 3.86 Å, its shortest new contact is O–O at 1.49 Å and its highest filled level lies about 0.4 eV above the valence band); the same site from a starting structure with bonded anions, 0.50 eV higher.", "The remaining notes are on the crystal's structure and ground state.", "The crystal lies 12 meV per atom above another structure of this formula, a measured one (COD 1532747) in space group Pnma."]}, "run_times": {"this_property": ["The learned potential PET-OMat, relaxations of a supercell with a vacancy (79 atoms, 1 defect position): 50 s on 16 vCPUs (AMD EPYC).", "r²SCAN relaxation in a fixed cell, 7 runs (9 k-points): from 42 s (79 atoms, 5 steps) to 3.2 min (79 atoms, 21 steps) on 16 vCPUs (Intel Xeon), summing to 9.2 min.", "r²SCAN single point, 17 runs (79 atoms): from 20 s (9 k-points) to 1.7 min (9 k-points, spin-polarised) on 16 vCPUs (Intel Xeon), summing to 16 min.", "r²SCAN single point, 2 runs (10 atoms): 7 s (72 k-points) and 8 s (128 k-points) on 4 vCPUs (Intel Xeon).", "Together these used 7.0 vCPU-hours.", "Its runs, timed or not, include those on the perfect crystal, but not any shared ones behind its element's energy."]}}